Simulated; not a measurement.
{"formula": "TaMo7", "space_group": "Immm", "property": "relaxed structure and formation energy", "method": {"name": "r²SCAN", "program": "dft", "known_error": "On alloys and other crystals with few anions or none in our tests, it missed measured formation enthalpies by 0.05 eV per atom and volumes by 1.5% on average. Its competing phases and elements may have used any of our builds. Put on one zero, their energies agreed within 0.13 meV per atom in nine of ten, but about one magnetic run in fifty ended in another state."}, "notes": ["A learned potential took the relaxation's first steps, and DFT finished it. No distortion of lower symmetry was looked for, except any that an order of spins or orbitals brings, so the crystal may be unstable against one.", "The values with spin–orbit coupling rest on a further run, with no atom moved. All the others leave it out.", "The hull is built from a list of measured and predicted phases of these elements, in the same method. Most of those were relaxed by a learned potential and then loosely by DFT, which in a few left the potential's cell as it was.", "In our tests the cohesive energies of 22 transition metals missed by 0.4 eV per atom on average, and a compound carries its elements' errors in proportion.", "The states at the Fermi level are averaged over about 0.1 eV.", "A label such as Mo1 counts that element's sites, in the structure's order.", "The formation energy is relative to bcc Ta and bcc Mo.", "Our list of phases has no other structure of this formula, so none was compared."], "structure": {"cell": {"a": 3.166, "b": 4.477, "c": 17.943}, "sites": [["Ta", "2a", 0, 0, 0], ["Mo", "2c", 0.5, 0.5, 0], ["Mo", "4i", 0, 0, 0.2496], ["Mo", "4j", 0.5, 0, 0.1279], ["Mo", "4j", 0.5, 0, 0.3745]], "relaxed_in": "r²SCAN", "before_relaxation": {"source": "a calculated one from the Alexandria database", "space_group": "Immm", "cell": {"a": 3.179, "b": 4.487, "c": 18.066}, "sites": [["Ta", "2a", 0, 0, 0], ["Mo", "2c", 0.5, 0.5, 0], ["Mo", "4i", 0, 0, 0.2492], ["Mo", "4j", 0.5, 0, 0.1278], ["Mo", "4j", 0.5, 0, 0.375]]}}, "values": {"formation_energy_eV_per_atom": -0.069, "energy_above_hull_meV_per_atom": 3, "cohesive_energy_eV_per_atom": 5.99, "band_gap_eV": 0.0, "states_at_fermi_level_per_eV_per_atom": 0.47, "unenhanced_sommerfeld_coefficient_mJ_per_K2_per_mol_of_atoms": 1.11, "density_g_per_cm3": 11.13, "volume_Å3_per_atom": 15.9, "magnetic_order": "none", "formation_energy_with_spin_orbit_eV_per_atom": -0.071, "band_gap_with_spin_orbit_eV": 0.0, "states_at_fermi_level_with_spin_orbit_per_eV_per_atom": 0.47, "dimensions_of_bonding": 3, "is_polar": false, "nearest_neighbours_Å": {"Mo–Mo": 2.7, "Ta–Mo": 2.74}, "neighbours": {"Ta": "12 Mo (4 at 2.74, 4 at 2.79 and 4 at 3.17 Å) and 2 Ta at 3.17 Å", "Mo1": "4 Ta at 2.74 Å and 10 Mo (4 at 2.75, 2 at 3.17 and 4 at 3.21 Å)", "Mo2": "14 Mo (8 at 2.70 to 2.74 and 6 at 3.14 to 3.17 Å)", "Mo3": "12 Mo (6 at 2.70 to 2.74 and 6 at 3.14 to 3.21 Å) and 2 Ta at 2.79 Å", "Mo4": "12 Mo (8 at 2.74 to 2.75 and 4 at 3.16 to 3.17 Å) and 2 Ta at 3.17 Å"}, "lowest_mixture_of_other_formulas": [{"formula": "Ta3Mo17", "space_group": "C2/m", "share_of_atoms": 0.714, "formation_energy_eV_per_atom": -0.086, "structure_is_from": "our own calculations"}, {"formula": "TaMo15", "space_group": "Pm-3m", "share_of_atoms": 0.286, "formation_energy_eV_per_atom": -0.037, "structure_is_by_analogy": true}], "energy_above_that_mixture_meV_per_atom": 3}, "notes_on_the_results": {"notes": ["The relaxed crystal is itself among the listed phases, one from Alexandria.", "No lower state came from starting with parallel spins."]}, "run_times": {"relaxation_and_ground_state": ["The learned potential PET-MAD, first guess at the structure, which DFT may not use (8 atoms): 11 s on 4 vCPUs (Intel Xeon).", "r²SCAN single point, 5 runs (8 atoms): from 6 s (80 k-points, spin-polarised) to 25 s (768 k-points) on 4 vCPUs (Intel Xeon), summing to 65 s.", "r²SCAN relaxation, 2 runs (8 atoms): 22 s (768 k-points, 4 steps) and 23 s (336 k-points, 6 steps) on 4 vCPUs.", "r²SCAN single point with band energies (8 atoms, 400 k-points, bands at 300 k-points): 21 s on 4 vCPUs (AMD EPYC 9R45).", "r²SCAN single point with density of states (8 atoms, 200 k-points, 1,600-point k-mesh for the density of states): 12 s on 4 vCPUs (Intel Xeon 6975P-C).", "r²SCAN+SOC single point with density of states (8 atoms, 200 k-points, 1,600-point k-mesh for the density of states): 1.9 min on 4 vCPUs (Intel Xeon Platinum 8488C).", "Together these used 18 vCPU-minutes."]}}